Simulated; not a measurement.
{"formula": "Rb3YSb2Se6", "space_group": "C2/m", "property": "relaxed structure and formation energy", "method": {"name": "r²SCAN+rVV10", "program": "dft"}, "notes": ["A learned potential took the relaxation's first steps, and DFT finished it. No distortion of lower symmetry was looked for, except any that an order of spins or orbitals brings, so the crystal may be unstable against one.", "The values with spin–orbit coupling rest on a further run, with no atom moved. All the others leave it out.", "The hull is built from a list of measured and predicted phases of these elements, in the same method. Most of those were relaxed by a learned potential and then loosely by DFT, which in a few left the potential's cell as it was.", "In our tests the cohesive energies of 22 transition metals missed by 0.4 eV per atom on average, and a compound carries its elements' errors in proportion.", "A label such as Rb1 counts that element's sites, in the structure's order.", "The formation energy is relative to bcc Rb, hcp Y (ferromagnetic in r²SCAN+rVV10, unlike the real metal; the moments lower that metal by about 40 meV per Y atom), rhombohedral Sb and trigonal Se.", "Our list of phases has no other structure of this formula, so none was compared.", "The gap in r²SCAN+rVV10 is typically 20 to 30% too narrow, by our tests."], "values": {"formation_energy_eV_per_atom": -1.2, "energy_above_hull_meV_per_atom": 27, "cohesive_energy_eV_per_atom": 3.59, "band_gap_eV": 1.67, "gap_is_direct": false, "least_direct_gap_eV": 1.68, "density_g_per_cm3": 4.84, "volume_Å3_per_atom": 30.37, "magnetic_order": "none", "formation_energy_with_spin_orbit_eV_per_atom": -1.194, "band_gap_with_spin_orbit_eV": 1.6, "least_direct_gap_with_spin_orbit_eV": 1.62, "dimensions_of_bonding": 3, "is_polar": false, "nearest_neighbours_Å": {"Y–Se": 2.88, "Sb–Se": 2.9, "Rb–Se": 3.4}, "neighbours": {"Rb1": "6 Se (4 at 3.40 and 2 at 3.41 Å) [RbSe₆ octahedron, angles 76 to 104°]", "Rb2": "6 Se (4 at 3.40 and 2 at 3.41 Å) [RbSe₆ octahedron, angles 76 to 104°]", "Y": "6 Se (4 at 2.88 and 2 at 2.89 Å) [YSe₆ octahedron, angles 87 to 93°]", "Sb": "6 Se at 2.90 Å [SbSe₆ octahedron, angles 86 to 94°]", "Se1": "1 Y at 2.89 Å, 2 Sb at 2.90 Å and 3 Rb at 3.41 Å", "Se2": "1 Y at 2.88 Å, 2 Sb at 2.90 Å and 3 Rb at 3.40 Å"}, "lowest_mixture_of_other_formulas": [{"formula": "RbSbSe2", "space_group": "P-1", "share_of_atoms": 0.667, "formation_energy_eV_per_atom": -0.819, "structure_is_from": "the Materials Project"}, {"formula": "RbYSe2", "space_group": "R-3m", "share_of_atoms": 0.333, "formation_energy_eV_per_atom": -2.043, "structure_is_by_analogy": true}], "energy_above_that_mixture_meV_per_atom": 27}, "structure": {"cell": {"a": 7.306, "b": 12.653, "c": 8.251, "beta": 107.16}, "sites": [["Rb", "2a", 0, 0, 0], ["Rb", "4g", 0, 0.3319, 0], ["Y", "2d", 0, 0.5, 0.5], ["Sb", "4h", 0, 0.1665, 0.5], ["Se", "4i", 0.2345, 0, 0.6988], ["Se", "8j", 0.232, 0.3341, 0.6983]], "relaxed_in": "r²SCAN+rVV10", "before_relaxation": {"source": "a calculated one from the Alexandria database", "space_group": "C2/m", "cell": {"a": 7.407, "b": 12.827, "c": 8.35, "beta": 107.18}, "sites": [["Rb", "2a", 0, 0, 0], ["Rb", "4g", 0, 0.3318, 0], ["Y", "2d", 0, 0.5, 0.5], ["Sb", "4h", 0, 0.1665, 0.5], ["Se", "4i", 0.234, 0, 0.6963], ["Se", "8j", 0.231, 0.3343, 0.6959]]}}, "notes_on_the_results": {"notes": ["Through its 6 Se, Y shares edges with 6 Sb. Through its 6 Se, Sb shares edges with 3 Y and 3 Sb. That count leaves out Rb.", "No moments survive from a start with parallel spins.", "The band gap is indirect, from the zone-boundary point k = (0, 1, 0.5) to the zone-boundary point k = (0, 0, 0.5). The least direct gap lies at the zone-boundary point k = (0, 0, 0.5). Here k is in the reciprocal axes of the conventional cell."], "on_the_method": {"known_error": "On compounds with a large volume per atom in our tests, it missed measured formation enthalpies by 0.06 eV per atom and volumes by 1.7% on average. Its competing phases and elements may have used any of our builds. Put on one zero, their energies agreed within 0.13 meV per atom in nine of ten, but about one magnetic run in fifty ended in another state."}}, "run_times": {"relaxation_and_ground_state": ["The learned potential PET-MAD, first guess at the structure, which DFT may not use (12 atoms): 9 s on 4 vCPUs (Intel Xeon).", "r²SCAN+rVV10 single point, 2 runs (12 atoms, 3×3×3 k-mesh): 11 s and 18 s (spin-polarised) on 4 vCPUs (Intel Xeon).", "r²SCAN+rVV10 single point (12 atoms, 5×5×5 k-mesh): 11 s on 16 vCPUs (Intel Xeon).", "r²SCAN+rVV10 relaxation (12 atoms, 3×3×3 k-mesh, 5 steps): 10 s on 16 vCPUs (Intel Xeon).", "r²SCAN+rVV10 single point with band energies, 2 runs (12 atoms, 24 k-points): 6 s (bands at 58 k-points) and 15 s (bands at 76 k-points) on 16 vCPUs.", "r²SCAN+rVV10 single point with band energies (12 atoms, 24 k-points, bands at 20 k-points): 19 s on 4 vCPUs (Intel Xeon).", "r²SCAN+rVV10+SOC single point with band energies (12 atoms, 3×3×3 k-mesh, bands at 10 k-points): 18 s on 16 vCPUs (Intel Xeon).", "Together these used 20 vCPU-minutes."]}}